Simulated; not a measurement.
{"formula": "BaSrZrS4", "space_group": "I4mm", "property": "second-order optical susceptibility", "method": {"name": "r²SCAN perturbation theory to third order, for the electrons at low frequency with the ions held, on the structure from r²SCAN+rVV10", "program": "The DFT code, with our own scripts for the figures over directions", "known_error": "In our tests on CdTe, ZnGeP₂, GaAs and ZnO, whose gaps in r²SCAN are under 1.5 eV, the largest entries were 1.2, 1.2, 1.35 and 3.2 times those measured with infrared light (ZnO's by Zu et al., arXiv:2304.14532), and a smaller entry was far rougher."}, "notes": ["The response has local fields but no excitons, and keeps r²SCAN's own gap, which is about 0.8 eV on its k-mesh, though a mesh can miss the band edges.", "d is half of χ⁽²⁾, in Voigt's notation with x, y and z along a, b and c. Symmetry, and Kleinman's at low frequency, gives the entries that aren't listed, and all change sign in the inverted crystal.", "A powder's d is Kurtz and Perry's root mean square over orientations, which ignores phase matching. The largest d is a size, without its sign.", "Miller's ratio is the powder's d over the cube of the mean linear susceptibility."], "caution": "Some of these results are doubtful; see the notes after them.", "structure": {"cell": {"a": 4.936, "c": 15.425}, "sites": [["Ba", "2a", 0, 0, 0], ["Sr", "2a", 0, 0, 0.2826], ["Zr", "2a", 0, 0, 0.6416], ["S", "2a", 0, 0, 0.4734], ["S", "2a", 0, 0, 0.8065], ["S", "4b", 0, 0.5, 0.1445]], "relaxed_in": "r²SCAN+rVV10", "starting_structure": "a calculated one from the Alexandria database"}, "values": {"powder_d_pm_per_V": 2.42, "largest_d_with_pump_and_harmonic_polarised_alike_pm_per_V": 5.85, "light_polarised_for_that_d": "along c", "d_pm_per_V": {"d33": -5.85, "d31": 1.22}, "refractive_indices_for_light_polarised": {"across c": 2.582, "along c": 2.455}, "miller_ratio_pm_per_V": 0.015}, "ground_state": {"method": "r²SCAN+rVV10", "program": "dft", "energy_above_hull_meV_per_atom": 84, "magnetic_order": "none"}, "notes_on_the_results": {"notes": ["A vibration at Γ is imaginary, at 36i cm⁻¹, so in r²SCAN+rVV10 the crystal would distort, unless zero-point motion or heat holds it. The values are for the structure as it stands.", "The remaining notes are on the crystal's structure and ground state.", "At its size, the gap in r²SCAN+rVV10 is typically 20 to 40% too narrow, by our tests, and can be under half the real one."]}, "run_times": {"this_property": ["r²SCAN DFPT Raman tensors and χ⁽²⁾ with their ground state (7 atoms, 5×5×5 k-mesh, 10×10×10 k-mesh for the density and further k-points of its own for the field's response): 2.8 min on 16 vCPUs (Intel Xeon)."]}}